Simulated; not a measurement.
{"formula": "SrS", "space_group": "Fm-3m", "property": "the optical frequencies, with the atoms that move in each", "method": {"name": "lattice dynamics at Γ, starting from the crystal as relaxed in optB88-vdW", "program": "VASP 6.6.1", "run_in": "optB88-vdW", "as_run": ["VASP calculated the vibrations at Γ from displacements in optB88-vdW, for the relaxed crystal."], "in_general": "The harmonic frequencies at the zone centre of the primitive cell are calculated in the ground state's own method and magnetic order, for a metal or an insulator. They leave out the longitudinal shift, anharmonicity and the rest of the zone, so they can't show that a crystal is stable. Against 15 or more crystals' measurements, r²SCAN's and HSE06's highest frequency was typically 2 or 3% off, more if soft. Our DFT code gives the force constants, or VASP the forces on displaced atoms, from which our own scripts take them. The scripts impose the crystal's symmetry and the acoustic sum rule, and find the modes."}, "notes": ["VASP calculated the vibrations at Γ from displacements in optB88-vdW, for the relaxed crystal."], "values": {"lowest_optical_vibration_at_Γ_in_cm⁻¹": 186, "highest_vibration_at_Γ_without_the_longitudinal_shift_in_cm⁻¹": 186}, "structure": {"cell": {"a": 6.022}, "sites": [["Sr", "4a", 0, 0, 0], ["S", "4b", 0.5, 0.5, 0.5]], "relaxed_in": "optB88-vdW", "starting_structure": "a measured one from the Crystallography Open Database"}, "notes_on_the_results": {"notes": ["Optical vibrations at Γ in cm⁻¹: 186 (×3). Its kinetic energy is 73% S and 27% Sr. In a polar crystal these are the transverse frequencies.", "Each element's frequency in cm⁻¹, if one of its atoms moved in every primitive cell, all in step, with the other atoms held, as a root mean square over sites and directions: Sr 96 and S 159. The root mean square of all the frequencies at Γ, with the three acoustic ones as zero, is 131 cm⁻¹."]}, "run_times": {"this_calculation": ["VASP, optB88-vdW forces in one displaced cell for Γ phonons, 2 runs (2 atoms, 7×7×7 k-mesh): 23 to 62 s each on 16 vCPUs."]}}